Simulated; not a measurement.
{"formula": "Ba2SrAlGe2", "space_group": "Ibam", "property": "orbital make-up of the electronic states", "method": {"name": "r²SCAN, with Löwdin's projections of the states", "program": "our DFT code", "known_error": "In our tests on 61 crystals, our DFT code and VASP agreed within 0.05 eV on a centre and 1 point on a share nine times in ten, but another choice of orbitals often changes a share by 10 to 60% of itself, and typically moves a centre by 0.1 eV, or by 0.3 for an early metal's d and 0.7 for a metal's p."}, "notes": ["Our DFT code projects the states on free atoms' orbitals, made orthogonal by Löwdin's method, and our own script averages over energy, so counts and shares are approximate.", "A shell's centre is the mean energy of the middle 80% of its filled states, over all its element's atoms, and its marks are the means around their 10% and 90% points. Its count includes its share of the bonds, so a formally empty shell has one too.", "Energies are from the Fermi level, and states are counted down to −17 eV. A shell may have gaps between its marks, so its centre is a mean and needn't be a level. Weight in a distant band can pull a mark far out, and the centre too.", "Densities of states are of both spins, and are converged to about 5%, except beside narrow peaks and in dips. Those at the Fermi level are averaged over about 0.1 eV, so beside a steep edge they take in its tail.", "The rest of the states lies in shells that aren't named, such as most elements' outer s, or in no orbital, as between the atoms. Most metals' empty p shells aren't projected on, so their neighbours' counts and shares take in part of that weight.", "The empty d shells of Ba and Sr are projected on for the shares, and not for the counts.", "The d shells of Ba and Sr are wide enough to take in part of the neighbours' states, so their weight at the Fermi level can be too high.", "These states are calculated without spin–orbit coupling, which would split Ba 5p."], "caution": "The crystal's structure or ground state is in some doubt; see the notes after the results.", "values": {"filled_shells": {"Ba 5p": {"electrons_per_atom": 6.0, "centre_eV": -14.36, "lower_mark_eV": -14.6, "upper_mark_eV": -14.2}, "Al 3p": {"electrons_per_atom": 2.1, "centre_eV": -4.1, "lower_mark_eV": -9.4, "upper_mark_eV": -1.4}, "Ge 4s": {"electrons_per_atom": 1.6, "centre_eV": -8.06, "lower_mark_eV": -9.4, "upper_mark_eV": -4.2}, "Ge 4p": {"electrons_per_atom": 3.8, "centre_eV": -1.93, "lower_mark_eV": -4.2, "upper_mark_eV": -0.9}}, "states_at_the_fermi_level_per_eV_per_atom": 0.32, "mean_states_per_eV_per_atom_in_ranges_from_the_fermi_level": {"−1.5 to 0 eV": 0.58, "−0.3 to 0 eV": 0.39, "0 to 0.3 eV": 0.4, "0 to 1.5 eV": 0.68}, "shares_at_the_fermi_level_percent": {"Ba 5d": 48, "Sr 4d": 18, "Ge 4p": 10, "Al 3p": 6, "Ge 4s": 1, "the rest": 17}, "states_at_the_fermi_level_per_eV_per_atom_of_its_element": {"Ba 5d": 0.46, "Sr 4d": 0.35, "Al 3p": 0.11, "Ge 4s": 0.013, "Ge 4p": 0.095}}, "structure": {"cell": {"a": 7.875, "b": 14.426, "c": 7.025}, "sites": [["Ba", "8j", 0.1804, 0.3174, 0], ["Sr", "4a", 0, 0, 0.25], ["Al", "4b", 0.5, 0, 0.25], ["Ge", "8j", 0.1987, 0.5849, 0]], "relaxed_in": "r²SCAN", "starting_structure": "a calculated one from the Alexandria database"}, "ground_state": {"method": "r²SCAN", "program": "our DFT code", "energy_above_hull_meV_per_atom": 98, "magnetic_order": "ferromagnetic", "kind_of_order_is_decided_in_this_method": false}, "notes_on_the_results": {"notes": ["Within 1.5 eV of the Fermi level the density of states, per eV and atom and averaged over about 0.1 eV, is highest (1.14) at −1.45 eV. It stays above half of that from −2.03 to −0.73 eV, which reaches beyond those 1.5 eV. Within 1.5 eV of the Fermi level it is lowest (0.11) at −0.50 eV.", "The remaining notes are on the crystal's structure and ground state.", "DFT often gives a metal weak moments that the real one lacks, so this one's may not be real."]}, "run_times": {"this_property": ["Our DFT code, r²SCAN single point with density of states, 2 runs (12 atoms, 6×6×6 k-mesh, 11×11×11 k-mesh for the density of states, spin-polarised): 76 to 89 s each on 16 vCPUs (AMD EPYC).", "Of these, the runs added for the analysis of the shells (methods run: r²SCAN) used 20 vCPU-minutes.", "Of these, the runs added for the analysis of the Fermi level (methods run: r²SCAN) used 24 vCPU-minutes.", "A calculation may also rest on runs that weren't added for it."]}}